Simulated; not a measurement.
{"material": "Pnma PtSi(100) on Fm-3m Co₂FeAl(111)", "family": "joints between two conductors", "design": {"substrate": "Co2FeAl", "film": "PtSi", "fit": 1}, "method": "One abrupt interface between two stoichiometric slabs in vacuum, at 0 K, with the film strained to the substrate. Indices are on the axes of each space group's standard setting. Each crystal was relaxed beforehand in r²SCAN+rVV10 in VASP. The learned potential PET-MAD ranked its faces and endings, and with D3 chose the arrangement, and but for magnetic metals and some other magnets set the film's thinning and inner displacements and each slab's far face, which DFT holds as they are. r²SCAN+rVV10 in our DFT code (PAW, 480 eV, dipole correction) relaxed up to 6 Å on each side of the interface, and the same atoms of each slab alone, for up to three pairs of endings. The values are those of the pair with the highest work of separation less the cost of its two cuts, which is the potential's less what the bare slabs gain in DFT.", "check_against_measurements": {"summary": "The works were compared with published values for 30 pairs. The 6 pairs of solid elements, whose values rest on estimated surface energies, were 0.27 J/m² off (root mean square), but the 24 of a metal on a carbide, nitride or boride, mostly measured as liquid drops and then raised by 28% (the median by which the solid metals' calculated surface energies exceed their liquids' measured surface tensions), were 1.3 J/m² too high on average, and their differences hardly beat predicting none (1.15 against 1.26 J/m²). The work functions of 41 faces, nearly all of elements, were 0.31 eV off, and 0.11 eV too low on average. Works between other compounds, and the distance, are unchecked. About a fifth of the library was added after this comparison: most of its magnets, ordered alloys and semimetals, every crystal of over 24 atoms, and those with Pr, Nd or a noble gas.", "properties": {"work of separation": {"bar": "missed, with an error in a change of 1.18 J/m², against a bar of 0.45 and 1.44 for predicting no change", "least_change_taken_as_resolved": "1.45 J/m²"}, "contact potential": {"bar": "missed, with an error in a change of 0.41 eV, against a bar of 0.30 and 0.82 for predicting no change", "least_change_taken_as_resolved": "0.45 eV"}}}, "warnings": ["Nothing tests how far the two crystals would react in time, or whether this interface could be grown. Other faces, endings or oxygen contents can give very different values."], "caution": "Some of these results are doubtful; see the notes after them.", "substrate": {"formula": "Co2FeAl", "space_group": "Fm-3m", "lattice_lengths_A": [5.644, 5.644, 5.644], "face": "(111)", "cells_in_the_ending": 1, "outer_planes_before_relaxing": "Co, Fe at 0.8 Å, Co at 1.6 Å, Al at 2.4 Å", "on_the_relaxed_bare_face": "each element's outermost atom lies at a depth of 0.0 Å for Co, 0.8 Å for Fe and 2.4 Å for Al", "bare_work_function_eV": 4.04}, "film": {"formula": "PtSi", "space_group": "Pnma", "lattice_lengths_A": [5.611, 3.606, 5.932], "face": "(100)", "cells_in_the_ending": 1, "outer_planes_before_relaxing": "Si, Pt₂ at 1.0 Å, Si at 2.0 Å, Si at 2.8 Å", "on_the_relaxed_bare_face": "each element's outermost atom lies at a depth of 0.0 Å for Si and 0.9 Å for Pt", "note": "The lattice lengths are the unstrained crystal's, and the bare levels the strained film's.", "bare_work_function_eV": 5.13}, "fit": "2 cells of PtSi(100) on 3 of Co₂FeAl(111), with [01-1] along [1-21], in 41.4 Å² and 88 atoms; the film is strained by +0.9% and −4.2% in the plane and +2.3% along its normal", "values": {"work_of_separation_J_per_m2": 4.7, "shortest_distance_across_A": 2.26, "contact_potential_eV": 1.09}, "standard_errors": {}, "definitions": {"work_of_separation_J_per_m2": "The energy to part the interface into two relaxed slabs, with the film still strained.", "shortest_distance_across_A": "The shortest distance between an atom of the substrate and one of the film.", "contact_potential_eV": "The film's work function less the substrate's, on the bare faces that join."}, "search": ["the learned potential PET-MAD, with D3's dispersion, relaxed 30 placings of 3 pairs of endings, and has a work of separation of 4.77 J/m² for this one", "Co₂FeAl ends, before relaxing and in one cell of its face, in Co, Fe at 0.8 Å, Co at 1.6 Å, Al at 2.4 Å", "PtSi ends, before relaxing and in one cell of its face, in Si, Pt₂ at 1.0 Å, Si at 2.0 Å, Si at 2.8 Å", "the potential has no spin, and was given Ni in place of Co and Cr in place of Fe", "in the search, ferromagnetic Co₂FeAl kept its bulk's structure throughout"], "other_endings": ["in the same DFT with Co₂FeAl ending in Fe, Co at 0.8 Å, Al at 1.6 Å, Co at 2.4 Å, which ranks 1.27 J/m² behind: contact potential +0.86 eV and work of separation 3.65 J/m², with a bare work function of 4.27 eV for Co₂FeAl and Si–Co nearest across (its joined cell's furthest atom, of Pt, moved 0.35 Å)"], "bonding": "shortest distance across 2.26 Å (Si–Co, the film's atom first); contacts within 1.17 times their covalent radii and 0.7 Å of both atoms' shortest: Si–Co 21.8 per nm² at 2.26–2.72 Å, Pt–Co 19.3 per nm² at 2.43–3.00 Å, Si–Fe 14.5 per nm² at 2.59–2.79 Å, Pt–Fe 9.7 per nm² at 2.70–3.11 Å", "structure": {"cell_A": [[0.0, 6.912, 0.0], [-5.986, -3.456, 0.0], [0.0, 0.0, 40.32]], "symbols": "Al Co Fe Co Al Co Fe Co Al Co Fe Co Al Co Fe Co Al Co Fe Co Al Co Fe Co Al Co Fe Co Al Co Fe Co Al Co Fe Co Al Co Fe Co Al Co Fe Co Al Co Fe Co Si Pt Pt Si Si Pt Pt Si Si Pt Pt Si Si Pt Pt Si Si Pt Pt Si Si Pt Pt Si Si Pt Pt Si Si Pt Pt Si Si Pt Pt Si Si Pt Pt Si", "substrate_atoms": 48, "positions_from_the_learned_potential_A": [[-2.0, 1.15, 6.9], [-3.99, 2.3, 7.72], [-3.99, 0.0, 8.53], [-2.0, 1.15, 9.35], [-3.99, 2.3, 10.16], [-3.99, 0.0, 10.98], [-2.0, 1.15, 11.79], [-3.99, 2.3, 12.6], [-3.99, 0.0, 13.42], [-2.0, 1.15, 14.23], [-3.99, 2.3, 15.05], [-3.99, 0.0, 15.86], [-2.0, 1.15, 16.68], [-3.99, 2.3, 17.49], [-3.99, 0.0, 18.31], [-2.0, 1.15, 19.12], [-3.99, -2.3, 6.9], [-5.99, -1.15, 7.72], [0.0, 0.0, 8.53], [-3.99, -2.3, 9.35], [-5.99, -1.15, 10.16], [0.0, 0.0, 10.98], [-3.99, -2.3, 11.79], [-5.99, -1.15, 12.6], [0.0, 0.0, 13.42], [-3.99, -2.3, 14.23], [0.0, 2.3, 15.05], [0.0, 0.0, 15.86], [-3.99, -2.3, 16.68], [0.0, 2.3, 17.49], [0.0, 0.0, 18.31], [-3.99, -2.3, 19.12], [-0.0, 4.61, 6.9], [-2.0, 5.76, 7.72], [-2.0, 3.46, 8.53], [-0.0, 4.61, 9.35], [-2.0, 5.76, 10.16], [-2.0, 3.46, 10.98], [0.0, 4.61, 11.79], [-2.0, 5.76, 12.6], [-2.0, 3.46, 13.42], [0.0, 4.61, 14.23], [-2.0, 5.76, 15.05], [-2.0, 3.46, 15.86], [0.0, 4.61, 16.68], [-2.0, 5.76, 17.49], [-2.0, 3.46, 18.31], [0.0, 4.61, 19.12], [-3.92, -1.29, 33.42], [-1.75, -0.97, 32.54], [-2.03, 2.0, 32.42], [-5.86, -1.18, 31.54], [-2.89, 0.51, 30.72], [-2.09, 5.35, 29.64], [-1.75, 2.48, 29.55], [-0.95, 0.41, 28.65], [-3.92, -1.29, 27.78], [-1.73, -0.96, 26.8], [-2.07, 1.92, 26.73], [-5.87, -1.21, 25.74], [-2.83, 0.5, 24.93], [-1.98, 5.37, 23.91], [-1.69, 2.52, 24.0], [-0.95, 0.4, 22.95], [-3.9, -1.52, 21.73], [-2.01, 5.73, 20.34], [-2.03, 1.91, 21.39], [-0.0, 2.34, 19.8], [-0.93, 3.9, 33.42], [-4.74, 0.76, 32.54], [-5.02, 3.73, 32.42], [-2.86, 4.0, 31.54], [-5.88, 2.24, 30.72], [-5.08, 0.17, 29.64], [-4.74, -2.71, 29.55], [-3.94, 2.13, 28.65], [-0.92, 3.9, 27.78], [-4.72, 0.77, 26.8], [-5.06, 3.64, 26.73], [-2.87, 3.97, 25.74], [-5.82, 2.27, 24.91], [-4.99, 0.2, 24.01], [-4.65, -2.68, 23.76], [-3.9, 2.15, 22.92], [-1.17, 4.11, 21.89], [-4.81, 0.64, 21.3], [-5.54, 3.68, 21.01], [-3.92, 2.35, 19.73]], "relaxed_positions_A": [[-2.0, 1.15, 6.9], [-3.99, 2.3, 7.72], [-3.99, 0.0, 8.53], [-2.0, 1.15, 9.35], [-3.99, 2.3, 10.16], [-3.99, 0.0, 10.98], [-2.0, 1.15, 11.79], [-3.99, 2.3, 12.6], [-3.99, 0.0, 13.42], [-2.0, 1.15, 14.24], [-3.99, 2.3, 15.03], [-4.0, 0.01, 15.9], [-1.99, 1.14, 16.65], [-3.98, 2.3, 17.48], [-4.0, 0.01, 18.38], [-1.96, 1.12, 19.04], [-3.99, -2.3, 6.9], [-5.99, -1.15, 7.72], [0.0, 0.0, 8.53], [-3.99, -2.3, 9.35], [-5.99, -1.15, 10.16], [0.0, 0.0, 10.98], [-3.99, -2.3, 11.79], [-5.99, -1.15, 12.6], [0.0, 0.0, 13.42], [-3.99, -2.3, 14.25], [0.0, 2.31, 15.04], [0.01, 0.0, 15.87], [-3.98, -2.29, 16.67], [0.0, 2.32, 17.51], [0.01, -0.0, 18.27], [-3.99, -2.31, 19.07], [0.0, 4.61, 6.9], [-2.0, 5.76, 7.72], [-2.0, 3.46, 8.53], [0.0, 4.61, 9.35], [-2.0, 5.76, 10.16], [-2.0, 3.46, 10.98], [0.0, 4.61, 11.79], [-2.0, 5.76, 12.6], [-2.0, 3.46, 13.42], [-0.0, 4.61, 14.25], [-2.0, 5.76, 15.06], [-1.99, 3.46, 15.89], [-0.02, 4.62, 16.69], [-2.01, 5.77, 17.63], [-2.0, 3.47, 18.36], [-0.04, 4.67, 19.14], [-3.91, -1.37, 33.41], [-1.73, -1.06, 32.54], [-2.01, 1.91, 32.41], [-5.84, -1.27, 31.53], [-2.87, 0.42, 30.72], [-2.07, 5.26, 29.63], [-1.73, 2.39, 29.54], [-0.93, 0.32, 28.65], [-3.9, -1.38, 27.78], [-1.71, -1.05, 26.79], [-2.05, 1.83, 26.72], [-5.85, -1.3, 25.74], [-2.79, 0.38, 24.92], [-1.94, 5.25, 23.9], [-1.66, 2.41, 23.99], [-0.96, 0.29, 22.9], [-4.02, -1.6, 21.7], [-2.1, 5.75, 20.41], [-2.04, 1.85, 21.35], [0.03, 2.32, 19.8], [-0.91, 3.81, 33.41], [-4.72, 0.67, 32.54], [-5.0, 3.64, 32.41], [-2.85, 3.92, 31.53], [-5.86, 2.15, 30.72], [-5.06, 0.08, 29.63], [-4.72, -2.79, 29.54], [-3.92, 2.04, 28.65], [-0.91, 3.81, 27.78], [-4.7, 0.68, 26.79], [-5.04, 3.56, 26.72], [-2.85, 3.88, 25.74], [-5.8, 2.17, 24.9], [-4.96, 0.12, 24.02], [-4.65, -2.75, 23.77], [-3.88, 2.08, 22.94], [-1.19, 4.04, 21.84], [-4.83, 0.62, 21.31], [-5.6, 3.58, 20.94], [-3.88, 2.35, 19.74]], "largest_force_eV_per_A": 0.07}, "notes_on_the_results": {"warnings": ["The joined cell has rearranged, moving an atom of Si in PtSi by 1.9 Å, and another search could end elsewhere."]}, "run_times": ["structure search with the learned potential PET-MAD and D3 (88 atoms): 103 s on 16 vCPUs (Intel Xeon).", "r²SCAN+rVV10 relaxation of a slab in our DFT code, 5 runs (40 to 88 atoms): 129 to 2,912 s each on 16 vCPUs (AMD EPYC).", "r²SCAN+rVV10 single point of a slab in our DFT code, 4 runs (40 to 88 atoms): 52 to 647 s each on 16 vCPUs (AMD EPYC, Intel Xeon).", "r²SCAN+rVV10 single point of a slab in our DFT code (88 atoms): 603 s on 60 vCPUs (AMD EPYC).", "r²SCAN+rVV10 single point of a slab in our DFT code, with no result as it stopped with an error, 2 runs: 829 to 1,853 s each on 16 vCPUs (Intel Xeon)."]}